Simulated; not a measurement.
{"reaction": "[Ni(H₂O)₆]²⁺ + NO₃⁻ ⇌ [Ni(NO₃)(H₂O)₅]⁺ + H₂O", "what": "Binding of NO₃⁻, to give Ni(II) with 1 × nitrate, at a net charge of +1", "ligand": {"name": "nitrate", "as_a_neutral_molecule": "HNO₃", "SMILES_without_its_movable_protons,_and_with_its_donors_numbered": "[O-:1][N+]([O-:2])=[O:3]"}, "about": "An equilibrium in water at 25 °C and infinite dilution, of the sort that decides what wet etches, cleans and polishes dissolve and keep in solution. A complex here has one central atom, and is given in its lowest form found, with whatever number of bound waters that has. Ions and ligands are crossed to fill series, so many of these species would really precipitate, polymerise or react further, or form too slowly to be seen, and none of that is considered.", "series": ["Binding of NO₃⁻, to give M(II) with 1 × nitrate, at a net charge of +1", "Binding of L, with a charge of −1, to give Ni(II) with 1 × L, at a net charge of +1", "Binding of NO₃⁻, to give Ni(II) with n × nitrate, at a net charge of +2 − n"], "method": {"solvent": "There are two models of the water, both inside a continuum. The fuller one gives each solute 12 explicit outer waters, beyond any that are bound to its centre. The other has no outer waters. The continuum has no hydrogen bonds, and hydrates small or highly charged ions too weakly, so without outer waters a reaction that neutralises charge is often too favourable by many powers of ten.", "structures": "The learned potential OrbMol-v2, with a cheap continuum and corrections from DFT, searched the number of bound waters, the donors, the protons' places, the shape and the conformation. The lowest forms were then relaxed in B3LYP-D4 by PySCF, in C-PCM water with SMD's radii, with def2-SVP on H to F, def2-TZVP on heavier atoms (less the main groups' f functions), and diffuse functions on N, chalcogens and halogens. They were ranked by their free energy in ωB97M-V, the main method, less 8 kJ/mol for each bound water, which is our estimate of its gain from outer waters. The lowest was given outer waters, as were any close second and any likely form with one or two more bound waters, which may last only among outer ones. The lowest of those was then taken, by that method and the potential's vibrations, or by DFT's own where those were in doubt. It's used in every method. The model with no outer waters uses the form from which that cluster was begun, which needn't be its own lowest. Except under its clusters, a species is described below as it is with no outer waters.", "outer_waters": "The learned potential searched about 250 arrangements of the outer waters on that form, and B3LYP-D4 relaxed the whole of the likeliest cluster in which the solute keeps its protons and ligands. Its vibrations are from one-sided differences of DFT's forces, less the potential's estimate of their anharmonic error. A solute X has the chemical potential of X(H₂O)₁₂, less that of (H₂O)₁₂ at a twelfth of the liquid's concentration. One minimum so stands for the liquid's many arrangements. Bound waters may come off as it relaxes, which leaves more than 12 outer ones, and those further ones are subtracted at water's own chemical potential. The solute's conformation isn't searched again among the waters, so it may keep an inner hydrogen bond that they would really open. A free ligand, or an ion with only water's ligands, usually has the mean of two or three independent searches. Any CCSD(T) value with outer waters is ωB97M-V's, plus what CCSD(T) changes in the reaction without them, in which each proton is for this counted as H₃O⁺ less H₂O. There is none if a species has another form among the waters.", "free_energies": "All methods share the terms for nuclear motion: a rigid rotor with B3LYP-D4's unscaled harmonic vibrations, from differences of its forces, with Grimme's free-rotor entropy for modes under about 100 cm⁻¹. Small imaginary wavenumbers, which waters' nearly free turns often give, count as real. The terms include the spin's multiplicity and the symmetry number, which for a complex and its clusters is that of its donors on the nearest ideal polyhedron, halved if it's chiral and its ligand isn't. A linear complex has the whole molecule's, if that is larger. Other forms, conformers and orbital degeneracy aren't counted. Solutes are at 1 mol/L, and water is the pure liquid.", "energies": "Final energies are single points by PySCF, in the def2-TZVPD basis with density fitting, in SMD's continuum of water at 25 °C, with SMD18's radii for Br and I and at least 2 Å for each metal. Elements past Kr have def2's scalar-relativistic core potentials, and there is no other relativity, no spin–orbit coupling and no counterpoise correction. The second continuum is C-PCM, with 1.2 times the van der Waals radii (1.32 Å for H, and at least 2.4 Å for metals) and no surface tensions. The values in a vacuum are on the same structures. There most ions with two or more negative charges don't bind their last electrons, which only the basis holds in. Open shells are unrestricted. Several fillings of the centre's open shell were tried where its levels lie close.", "water": "With outer waters, a water molecule's chemical potential is the step from (H₂O)₁₂ to (H₂O)₁₃, by the means of about 16 searches of each. Without them, it's that of one molecule in the continuum, at 55.34 mol/L.", "properties": "Charges, spins and Wiberg's bond orders are of ωB97M-V's orbitals in SMD, in intrinsic atomic orbitals that are built on the free atoms' Hartree–Fock orbitals. The frontier levels are that calculation's too, where the lowest empty one is often a diffuse state, and the dipole is about the centre of mass.", "tests": "Of 464 species that were searched again with twice the starts, 13 came out over 14 kJ/mol lower with outer waters, which is 2.5 powers of ten in a constant, and 13 as much higher. The largest fall was 25 kJ/mol. Of 925 searches of outer waters on ions that had several, 1 ended over 25 kJ/mol above their middle one, or the lower of two. Such a stray is left out, but wouldn't be noticed in a complex with a ligand, which nearly always has only one. In 189 reactions with no outer waters, ωB97M-V/def2-QZVPPD was 2.9 kJ/mol from the main method on average (4.2% of their free energies' mean size). In 189 reactions with no outer waters, ωB97M-V by Psi4 was 0.9 kJ/mol from the main method on average (1.3% of their free energies' mean size).", "runs": "The runs below include those on rival forms, whose warnings needn't apply to the forms that are used."}, "results": [{"model": "with 12 outer waters", "equation": "[Ni(H₂O)₆]²⁺ + NO₃⁻ ⇌ [Ni(NO₃)(H₂O)₅]⁺ + H₂O", "known_error": "Against 553 binding constants that were measured, or follow from measured constants, ωB97M-V's values with 12 outer waters were 2.5 powers of ten off on average (50% of their mean size), with a mean error of +1.8. The other methods' average misses were: PBE0-D3(BJ) 3.3, r²SCAN-D4 2.9, CCSD(T) 2.5 (on 131). Between like-charged cases that differ only in the ion or the ligand, the 2741 changes were off by 67% of their measured mean size, and 92% of the 1754 of a power of ten or more had the right sign. Within one oxidation state, the 2708 changes were off by 67% of their measured mean size, and 92% of the 1736 of a power of ten or more had the right sign. The check of ωB97M-V, whose marks were 2 powers of ten, 50% and 85%, was missed. For the 270 with a ligand that we class, like this one, as binding by one donor, the mean error was +0.3, with a standard deviation of 1.9. For the 137 with this case's charges, the mean error was +1.3, with a standard deviation of 2.0. For the 43 with this ion, the mean error was +3.4, with a standard deviation of 2.5. For the 27 with this ligand, the mean error was +0.6, with a standard deviation of 1.5.", "scatter": "Independent searches of one solute's outer waters scatter by about 6 kJ/mol, which here is a standard deviation of about 1.3 in the value.", "log₁₀ K of binding": {"ωB97M-V": 0.9, "PBE0-D3(BJ)": 2.4, "r²SCAN-D4": 2.0}, "agreement": "The 3 methods agree in sign, and span 1.5. They share the structures and the model of the water, whose errors aren't in that spread."}, {"model": "with no outer waters", "equation": "[Ni(H₂O)₆]²⁺ + NO₃⁻ ⇌ [Ni(NO₃)(H₂O)₅]⁺ + H₂O", "known_error": "Against 553 binding constants that were measured, or follow from measured constants, ωB97M-V's values with no outer waters were 9.3 powers of ten off on average (185% of their mean size), with a mean error of +9.3. The other methods' average misses were: PBE0-D3(BJ) 10.0, r²SCAN-D4 10.1, LC-ωPBE-D3(BJ) 10.4, CCSD(T) 9.1 (on 188). Between like-charged cases that differ only in the ion or the ligand, the 2741 changes were off by 121% of their measured mean size, and 93% of the 1754 of a power of ten or more had the right sign. Within one oxidation state, the 2708 changes were off by 120% of their measured mean size, and 93% of the 1736 of a power of ten or more had the right sign. The check of ωB97M-V, whose marks were 2 powers of ten, 50% and 85%, was missed. For the 270 with a ligand that we class, like this one, as binding by one donor, the mean error was +6.9, with a standard deviation of 5.1. For the 137 with this case's charges, the mean error was +7.7, with a standard deviation of 4.2. For the 43 with this ion, the mean error was +9.3, with a standard deviation of 5.4. For the 27 with this ligand, the mean error was +2.0, with a standard deviation of 1.7.", "log₁₀ K of binding": {"ωB97M-V": 3.1, "PBE0-D3(BJ)": 2.8, "r²SCAN-D4": 3.9, "LC-ωPBE-D3(BJ)": 2.6}, "agreement": "The 4 methods agree in sign, and span 1.3, or 42% of ωB97M-V's value. They share the structures and the model of the water, whose errors aren't in that spread.", "in_another_continuum": {"ωB97M-V in C-PCM": 5.4}}], "free_energy's_parts_kJ_per_mol": {"ωB97M-V energy in a vacuum": -799.7, "ωB97M-V SMD solvation": 771.5, "B3LYP-D4 nuclear motion, with spin and symmetry": 10.3, "total with no outer waters": -18.0, "ωB97M-V change to the model with outer waters": 12.7, "total with 12 outer waters": -5.2}, "species": [{"species": "[Ni(H₂O)₆]²⁺", "spin": "triplet", "spins_tried": ["triplet"], "ωB97M-V_⟨S²⟩": 2.003, "coordination_number": 6, "shape": "octahedral", "bonds_to_the_centre": [{"donor": "H₂O", "B3LYP-D4_lengths_Å": [2.083, 2.084, 2.085, 2.086, 2.086, 2.088], "ωB97M-V_bond_orders": [0.17, 0.17, 0.17, 0.17, 0.17, 0.16]}], "ωB97M-V_charges_e": {"Ni": 1.42, "H₂O, on average": 0.1}, "ωB97M-V_spin_on_the_centre": 1.78, "most_positive_proton": {"on": "O", "ωB97M-V_charge_e": 0.436, "B3LYP-D4_bond_length_Å": 0.972}, "ωB97M-V_levels_eV": {"highest filled": -11.33, "lowest empty": 0.349}, "ωB97M-V_dipole_D": 3.65, "ωB97M-V_SMD_solvation_energy_kJ_per_mol": -916.6, "B3LYP-D4_zero_point_energy_kJ_per_mol": 390.5, "B3LYP-D4_symmetric_stretch_of_the_bonds_to_the_centre_cm⁻¹": 361, "symmetry_number": 24, "searched": {"relaxations by the learned potential": 264, "constitutions ranked by DFT": 7, "forms that DFT began to relax": 5}, "its_clusters_with_outer_waters": [{"hydrogen_bonds_given_to_the_outer_waters": 12, "hydrogen_bonds_taken_from_them": 6, "ωB97M-V_charge_on_them_e": 0.51, "B3LYP-D4_bonds_to_the_centre_Å": {"H₂O": [2.1, 2.103, 2.104, 2.112, 2.113, 2.114]}, "ωB97M-V_chemical_potential_less_that_with_no_outer_waters_kJ_per_mol": -19.2}, {"hydrogen_bonds_given_to_the_outer_waters": 12, "hydrogen_bonds_taken_from_them": 5, "ωB97M-V_charge_on_them_e": 0.55, "B3LYP-D4_bonds_to_the_centre_Å": {"H₂O": [2.098, 2.099, 2.101, 2.102, 2.119, 2.124]}, "ωB97M-V_chemical_potential_less_that_with_no_outer_waters_kJ_per_mol": -19.9}, {"hydrogen_bonds_given_to_the_outer_waters": 12, "hydrogen_bonds_taken_from_them": 5, "ωB97M-V_charge_on_them_e": 0.56, "B3LYP-D4_bonds_to_the_centre_Å": {"H₂O": [2.079, 2.094, 2.108, 2.108, 2.121, 2.14]}, "ωB97M-V_chemical_potential_less_that_with_no_outer_waters_kJ_per_mol": -19.3}]}, {"species": "NO₃⁻", "spin": "singlet", "ωB97M-V_most_negative_donor's_charge_e": -0.6, "ωB97M-V_levels_eV": {"highest filled": -9.76, "lowest empty": 1.329}, "ωB97M-V_dipole_D": 0.0, "ωB97M-V_SMD_solvation_energy_kJ_per_mol": -255.6, "B3LYP-D4_zero_point_energy_kJ_per_mol": 36.6, "symmetry_number": 6, "searched": {"relaxations by the learned potential": 132, "constitutions ranked by DFT": 1, "forms that DFT began to relax": 1}, "its_clusters_with_outer_waters": [{"hydrogen_bonds_given_to_the_outer_waters": 0, "hydrogen_bonds_taken_from_them": 5, "ωB97M-V_charge_on_them_e": -0.22, "ωB97M-V_chemical_potential_less_that_with_no_outer_waters_kJ_per_mol": 8.0}, {"hydrogen_bonds_given_to_the_outer_waters": 0, "hydrogen_bonds_taken_from_them": 5, "ωB97M-V_charge_on_them_e": -0.22, "ωB97M-V_chemical_potential_less_that_with_no_outer_waters_kJ_per_mol": 6.3}, {"hydrogen_bonds_given_to_the_outer_waters": 0, "hydrogen_bonds_taken_from_them": 6, "ωB97M-V_charge_on_them_e": -0.24, "ωB97M-V_chemical_potential_less_that_with_no_outer_waters_kJ_per_mol": 8.5}]}, {"species": "[Ni(NO₃)(H₂O)₅]⁺", "spin": "triplet", "spins_tried": ["triplet"], "ωB97M-V_⟨S²⟩": 2.003, "coordination_number": 6, "shape": "octahedral", "opposite_each_other": ["H₂O and H₂O", "H₂O and H₂O", "H₂O and O of NO₃"], "bonds_to_the_centre": [{"donor": "O of NO₃", "B3LYP-D4_lengths_Å": [2.087], "ωB97M-V_bond_orders": [0.17]}, {"donor": "H₂O", "B3LYP-D4_lengths_Å": [2.083, 2.085, 2.085, 2.085, 2.086], "ωB97M-V_bond_orders": [0.17, 0.16, 0.16, 0.17, 0.16]}], "ωB97M-V_charges_e": {"Ni": 1.41, "NO₃": -0.84, "H₂O, on average": 0.09}, "ωB97M-V_spin_on_the_centre": 1.78, "most_positive_proton": {"on": "O", "ωB97M-V_charge_e": 0.436, "B3LYP-D4_bond_length_Å": 0.972}, "ωB97M-V_levels_eV": {"highest filled": -10.445, "lowest empty": 0.474}, "ωB97M-V_dipole_D": 14.17, "ωB97M-V_SMD_solvation_energy_kJ_per_mol": -369.9, "B3LYP-D4_zero_point_energy_kJ_per_mol": 368.1, "symmetry_number": 4, "searched": {"relaxations by the learned potential": 528, "constitutions ranked by DFT": 27, "forms that DFT began to relax": 11}, "other_forms": [{"form": "[Ni(NO₃)(H₂O)₄]⁺", "spin": "triplet", "shape": "octahedral", "donors": {"O of NO₃": 2, "H₂O": 4}, "free_energy_above_it_with_no_outer_waters_kJ_per_mol": {"ωB97M-V": 11.1, "PBE0-D3(BJ)": 9.5, "r²SCAN-D4": 10.6, "LC-ωPBE-D3(BJ)": 7.0}}], "B3LYP-D4_harmonic_wavenumbers_cm⁻¹": "8i 57 72 88 115 118 124 136 142 145 146 157 163 174 178 217 232 240 276 319 353 355 359 464 464 473 534 548 600 607 614 624 664 741 760 829 1101 1329 1463 1575 1576 1578 1585 1586 3676 3681 3746 3749 3750 3794 3796 3820 3822 3823", "B3LYP-D4_atoms_Å": "Ni 0.000 0.000 0.000; O -0.472 1.242 -1.609; N 0.044 2.390 -1.816; O -0.280 3.011 -2.830; O 0.858 2.856 -0.993; O -0.189 1.577 1.348; O 2.046 0.381 -0.137; O 0.405 -1.378 1.511; O 0.099 -1.561 -1.378; O -2.029 -0.412 0.254; H -2.581 0.384 0.332; H 0.723 -2.264 -1.133; H -0.316 -1.480 2.154; H 0.243 2.351 0.940; H 2.491 -0.149 -0.819; H 1.194 -1.167 2.038; H 2.146 1.310 -0.421; H 0.361 -1.281 -2.271; H -2.413 -0.918 -0.481; H 0.276 1.427 2.188", "its_clusters_with_outer_waters": [{"hydrogen_bonds_given_to_the_outer_waters": 9, "hydrogen_bonds_taken_from_them": 5, "ωB97M-V_charge_on_them_e": 0.4, "B3LYP-D4_bonds_to_the_centre_Å": {"O of NO₃": [2.148], "H₂O": [2.072, 2.077, 2.09, 2.1, 2.103]}, "ωB97M-V_chemical_potential_less_that_with_no_outer_waters_kJ_per_mol": -8.1}], "the_first_cluster's_B3LYP-D4_atoms_Å": "Ni 0.000 0.000 0.000; O -0.340 1.389 -1.603; N -0.897 2.530 -1.615; O -1.103 3.082 -2.698; O -1.224 3.076 -0.538; O -0.344 1.470 1.459; O 2.037 0.405 0.013; O 0.360 -1.431 1.480; O 0.311 -1.397 -1.541; O -2.013 -0.489 0.021; H -2.628 0.275 0.168; H 0.838 -2.170 -1.216; H -0.430 -1.584 2.058; H -0.630 2.235 0.910; H 2.469 0.758 -0.809; H 1.078 -1.175 2.114; H 2.287 1.003 0.749; H 0.773 -0.997 -2.323; H -2.290 -0.913 -0.821; H 0.512 1.723 1.894; O 2.129 -0.760 3.456; H 1.530 -1.020 4.206; H 2.937 -1.285 3.559; O 0.281 -1.529 5.266; H -0.485 -1.599 4.647; H 0.021 -0.861 5.919; O 1.154 0.134 -3.591; H 0.792 -0.098 -4.485; H 0.510 0.751 -3.190; O 3.229 1.277 -2.258; H 4.089 0.851 -2.392; H 2.621 0.851 -2.907; O -2.476 0.948 3.071; H -1.638 1.197 2.608; H -2.497 1.474 3.885; O 2.144 1.731 2.433; H 2.243 0.902 2.965; H 2.595 2.439 2.914; O -1.654 -1.639 3.303; H -2.083 -0.747 3.272; H -2.371 -2.290 3.258; O -3.620 1.635 0.603; H -3.399 1.541 1.555; H -3.034 2.345 0.286; O -0.017 -0.500 -5.967; H -0.948 -0.562 -5.631; H 0.204 -1.396 -6.265; O -2.234 -1.775 -2.421; H -1.268 -1.816 -2.217; H -2.548 -2.692 -2.398; O -2.512 -0.521 -4.862; H -3.201 -0.982 -5.364; H -2.453 -1.001 -4.000; O 1.398 -3.430 -0.131; H 1.075 -2.858 0.603; H 2.362 -3.454 -0.026"}], "run_times": ["a search by a learned potential (OrbMol-v2, with a cheap continuum), with single points by B3LYP-D4 in C-PCM water in PySCF, 4 runs (3 to 20 atoms): 18 to 374 s each on 8 vCPUs (AMD EPYC, Intel Xeon).", "relaxation of the likeliest forms by B3LYP-D4 in C-PCM water, in PySCF, 2 runs (19 to 20 atoms): 481 to 810 s each on 8 vCPUs (AMD EPYC).", "a search by a learned potential (OrbMol-v2, with a cheap continuum), with single points and forces by B3LYP-D4 in C-PCM water in PySCF, 3 runs (19 to 23 atoms): 189 to 906 s each on 8 vCPUs (AMD EPYC).", "relaxation of the likeliest forms by B3LYP-D4 in C-PCM water, in PySCF, 2 runs (3 to 4 atoms): 17 to 21 s each on 4 vCPUs (AMD EPYC).", "vibrations by B3LYP-D4 in C-PCM water, in PySCF, 2 runs (3 to 4 atoms): 5 to 14 s each on 4 vCPUs (AMD EPYC, Intel Xeon).", "def2-TZVPD single points in PySCF, in four functionals in SMD water, and in ωB97M-V also in C-PCM and a vacuum, 10 runs (3 to 20 atoms): 11 to 785 s each on 4 vCPUs (AMD EPYC, Intel Xeon).", "vibrations by B3LYP-D4 in C-PCM water, in PySCF, 3 runs (17 to 20 atoms): 258 to 652 s each on 16 vCPUs (AMD EPYC).", "a search of outer waters by a learned potential (OrbMol-v2, with a cheap continuum), 7 runs (40 to 56 atoms): 620 to 1,250 s each on 32 vCPUs (AMD EPYC, Intel Xeon).", "relaxation with outer waters by B3LYP-D4 in C-PCM water, in PySCF, 6 runs (40 to 55 atoms): 320 to 1,260 s each on 16 vCPUs (AMD EPYC, Intel Xeon).", "vibrations with outer waters by B3LYP-D4 in C-PCM water, in PySCF, 16 runs (40 to 56 atoms): 1,091 to 3,211 s each on 32 vCPUs (AMD EPYC, Intel Xeon).", "def2-TZVPD single points in PySCF, in three functionals in SMD water, 3 runs (55 atoms): 1,381 to 1,486 s each on 16 vCPUs (AMD EPYC, Intel Xeon).", "def2-TZVPD single points in PySCF, in three functionals in SMD water, 3 runs (40 atoms): 1,095 to 1,129 s each on 8 vCPUs (Intel Xeon).", "relaxation of the likeliest forms by B3LYP-D4 in C-PCM water, in PySCF (23 atoms): 382 s on 16 vCPUs (AMD EPYC).", "relaxation with outer waters by B3LYP-D4 in C-PCM water, in PySCF (56 atoms): 1,352 s on 32 vCPUs (AMD EPYC).", "def2-TZVPD single points in PySCF, in three functionals in SMD water (56 atoms): 1,319 s on 32 vCPUs (Intel Xeon)."]}